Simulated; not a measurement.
{"formula": "BeO", "space_group": "P4_2/mnm", "property": "lattice thermal conductivity", "of": {"temperature_K": 300}, "method": {"name": "the phonons' Boltzmann equation with three-phonon, four-phonon and isotope scattering, and wave-like tunnelling between branches, on forces from r²SCAN", "program": "The DFT code, phono3py 4.13 and FourPhonon 1.3, with our own scripts for the force constants", "known_error": "In our test of r²SCAN near 300 K on 44 crystals that are bonded in three dimensions, it lay typically 13% above single crystals' measured values and 50% above polycrystals', and one in ten was off by a factor of 2."}, "notes": ["The conductivity is a mean over directions, for the perfect lattice as it is at 0 K, whether or not that survives to this temperature.", "The force constants were fitted to the forces in 90 randomly displaced supercells, with Born charges found by perturbation theory with r²SCAN.", "The strongest bonds set the cubic forces' share, which says little of a loosely held atom.", "The carriers' medians are weighted by the heat that each mode carries, and that of the free path needn't be the product of the other two. These medians follow whichever modes still carry the heat, so more scattering can raise them.", "Branches are counted from the lowest at each wavevector.", "The phonons' mesh has 1,377 wavevectors, and a listed mode's share of the heat is that of all its equivalent wavevectors together. The modes nearest Γ also stand for the longer waves that the mesh misses, so their shares, and those of the lowest frequencies, depend on the mesh.", "The grains' walls are taken to scatter every phonon. The values by axis within one grain have the bulk crystal's tunnelling.", "Wavevectors q are in the reciprocal axes of the conventional cell.", "The remaining notes are on the crystal's structure and ground state.", "A real form can lie above another if it is made at high pressure or temperature. DFT can also misrank two forms, as r²SCAN puts rutile above anatase, and hcp Co above bcc.", "The gap in r²SCAN is typically 20 to 30% too narrow, by our tests."], "caution": "The crystal's structure or ground state is in some doubt; see the notes after the results.", "values": {"conductivity_W_per_m_K": 210, "conductivity_by_axis_W_per_m_K": {"a": 160, "b": 160, "c": 300}, "isotopically_pure_conductivity_W_per_m_K": 210, "conductivity_in_100_nm_grains_W_per_m_K": 90, "conductivity_by_axis_within_one_100_nm_grain_W_per_m_K": {"a": 70, "b": 70, "c": 130}, "frequency_below_which_heat_is_carried_in_100_nm_grains_cm-1": {"50%": 334, "90%": 530}, "percent_of_heat_by_the_lowest_three_branches_in_100_nm_grains": 49, "lattice_thermal_diffusivity_mm2_per_s": 69, "isochoric_heat_capacity_MJ_per_m3_K": 3.0, "heat_carriers": {"median_free_path_nm": 110, "median_speed_km_per_s": 6.5, "median_lifetime_ps": 16, "percent_of_heat_capacity_that_carries_half_the_heat": 5.2}, "frequency_below_which_heat_is_carried_cm-1": {"50%": 259, "90%": 474}, "percent_of_heat_by_frequency_cm-1": {"0 to 100": 15, "100 to 200": 22, "200 to 300": 22, "300 to 400": 20, "400 to 500": 14, "500 to 600": 5, "over 600": 3}, "percent_of_heat_by_branch": {"1": 23, "2": 26, "3": 15, "4": 10, "5": 6, "6": 5, "7 to 24": 13}, "modes_that_carry_the_most_heat": [{"branch": 2, "at": "q = (1/9, 0, 0)", "equivalent_wavevectors": 4, "frequency_cm-1": 58, "speed_km_per_s": 7.2, "lifetime_ps": 280, "percent_of_heat": 2.9}, {"branch": 1, "at": "q = (1/9, 0, 1/17)", "equivalent_wavevectors": 8, "frequency_cm-1": 77, "speed_km_per_s": 7.1, "lifetime_ps": 140, "percent_of_heat": 2.2}, {"branch": 3, "at": "q = (1/9, 0, 1/17)", "equivalent_wavevectors": 8, "frequency_cm-1": 127, "speed_km_per_s": 12, "lifetime_ps": 48, "percent_of_heat": 2.0}, {"branch": 1, "at": "q = (1/9, 0, 0)", "equivalent_wavevectors": 4, "frequency_cm-1": 55, "speed_km_per_s": 6.8, "lifetime_ps": 210, "percent_of_heat": 1.9}, {"branch": 2, "at": "q = (1/9, 0, 1/17)", "equivalent_wavevectors": 8, "frequency_cm-1": 78, "speed_km_per_s": 7.1, "lifetime_ps": 97, "percent_of_heat": 1.6}, {"branch": 3, "at": "q = (0, 0, 1/17)", "equivalent_wavevectors": 2, "frequency_cm-1": 94, "speed_km_per_s": 13, "lifetime_ps": 110, "percent_of_heat": 1.6}, {"branch": 2, "at": "q = (1/9, 1/9, 1/17)", "equivalent_wavevectors": 8, "frequency_cm-1": 100, "speed_km_per_s": 7.4, "lifetime_ps": 80, "percent_of_heat": 1.3}, {"branch": 3, "at": "q = (1/9, 1/9, 1/17)", "equivalent_wavevectors": 8, "frequency_cm-1": 158, "speed_km_per_s": 11, "lifetime_ps": 32, "percent_of_heat": 1.2}], "heat_capacity_weighted_anharmonic_linewidth_percent_of_frequency": 0.28, "cubic_forces_at_classical_thermal_displacements_percent_of_harmonic": 13, "four_phonon_percent_of_heat_carrying_phonons_scattering": 4, "tunnelling_percent_of_conductivity": 0}, "measured": ["Measured on BeO (P63mc): thermal conductivity 2.1 W/(cm K), or 210 W/(m K) (ceramic, 98% BeO).", "Measured on BeO (bromellite, P63mc): thermal conductivity 370 W/(m K) (in the basal plane).", "Measured on BeO (alpha, P63mc): thermal conductivity 2.72 W/(cm K), or 272 W/(m K) (300 K).", "Measured on BeO (P63mc): thermal conductivity 210 W/(m K) (300 K).", "Measured on BeO (P63mc): thermal conductivity 250 W/(m K) (substrate).", "Measured on BeO (P63mc): thermal conductivity 209 W/(m K) (311 K).", "Measured on BeO (P63mc): thermal conductivity 2.2 W/(cm K) (ceramic, 99.5% BeO)."], "structure": {"cell": {"a": 4.604, "c": 2.683}, "sites": [["Be", "4f", 0.1733, 0.1733, 0], ["O", "4g", 0.1889, 0.8111, 0]], "relaxed_in": "r²SCAN", "starting_structure": "a calculated one from the Materials Project"}, "ground_state": {"method": "r²SCAN", "program": "dft", "energy_above_hull_meV_per_atom": 15, "magnetic_order": "none"}, "notes_on_the_results": {"notes": ["The conductivity would be 6% higher without four-phonon scattering, and 6% lower in the relaxation-time approximation.", "Our own correction for the longest sound waves, which phono3py's mesh samples poorly, gives 8% of the conductivity.", "By the fitted force constants, the lowest optical mode at Γ is 190 cm⁻¹, moving the atoms mostly perpendicular to c, with 77% of its kinetic energy on O and 23% on Be; and the lowest mode of the waves that double the cell, at X, is 223 cm⁻¹, moving the atoms mostly along c, with 65% of its kinetic energy on O and 35% on Be.", "A separate calculation of its harmonic spectrum, by frozen waves, found no imaginary mode at its own wavevectors.", "The remaining notes are on the crystal's structure and ground state.", "The crystal lies 15 meV per atom above another structure of this formula, a measured one (COD 9008861) in space group P6_3mc."]}, "run_times": {"this_property": ["Drawing of randomly displaced supercells: 1 s on 4 vCPUs (AMD EPYC).", "r²SCAN single point, 92 runs: from 5 s (32 atoms, 2×2×2 k-mesh) to 11 s (40 atoms, 18 k-points) on 4 vCPUs (AMD EPYC), summing to 12 min.", "r²SCAN single point, 2 runs (40 atoms, 3×3×3 k-mesh): 7 s each on 16 vCPUs (AMD EPYC).", "r²SCAN DFPT permittivity and Born charges with their ground state (8 atoms, 160 k-points, further k-points of its own for the field's response): 5 s on 4 vCPUs (AMD EPYC).", "phono3py and FourPhonon, phonon Boltzmann transport with three-phonon scattering and randomly sampled four-phonon processes, after a fit of force constants to given forces (8 atoms, 1,377 three-phonon q-points): 4.3 min on 16 vCPUs (Intel Xeon).", "Together these used 2.0 vCPU-hours."]}}